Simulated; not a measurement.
{"formula": "Ti3NbZn4", "space_group": "Pmmm", "property": "electric field gradients and quadrupole couplings", "method": {"name": "r²SCAN", "program": "dft", "known_error": "In our tests on 74 crystals, none a known magnet or with a U, 83 quadrupole couplings lay typically 10% from the measured ones, but small ones can be far off, and in four salts with nearly degenerate d orbitals Fe's Mössbauer splittings were mostly 1.6 to 3 times too large."}, "notes": ["The gradients are for atoms at rest. Vzz is the tensor's principal value of largest size. A coupling is the size of eQVzz/h, for the isotope's tabulated quadrupole moment Q (Stone, IAEA, INDC(NDS)-0833, 2021). A site's number counts its element's sites in the structure's order.", "The gradients are those of the magnetic state, whose order, uneven filling of the orbitals or slight distortion can give a site a gradient or an asymmetry that the structure's symmetry forbids. Where it makes a site's atoms differ, the largest is given. An NQR line leaves out the hyperfine field of that order, which would split it."], "caution": "Some of these results are doubtful; see the notes after them.", "structure": {"cell": {"a": 2.998, "b": 4.54, "c": 9.066}, "sites": [["Ti", "1a", 0, 0, 0], ["Ti", "2r", 0, 0.5, 0.252], ["Nb", "1c", 0, 0, 0.5], ["Zn", "1f", 0.5, 0.5, 0], ["Zn", "1h", 0.5, 0.5, 0.5], ["Zn", "2s", 0.5, 0, 0.2436]], "relaxed_in": "r²SCAN", "starting_structure": "a calculated one from the Alexandria database"}, "values": {"sites": {"Ti1": {"Vzz_1e21_V_per_m2": 0.95, "asymmetry": 0.54, "isotope": "49Ti", "quadrupole_coupling_size_MHz": 5.68, "highest_NQR_line_MHz": 1.18}, "Ti2": {"Vzz_1e21_V_per_m2": -0.85, "asymmetry": 0.03, "isotope": "49Ti", "quadrupole_coupling_size_MHz": 5.09, "highest_NQR_line_MHz": 1.09}, "Nb": {"Vzz_1e21_V_per_m2": 1.92, "asymmetry": 0.28, "Vzz_axis": "along c", "isotope": "93Nb", "quadrupole_coupling_size_MHz": 14.8, "highest_NQR_line_MHz": 2.46}, "Zn1": {"Vzz_1e21_V_per_m2": -0.35, "asymmetry": 0.8, "isotope": "67Zn", "quadrupole_coupling_size_MHz": 1.04, "highest_NQR_line_MHz": 0.285}, "Zn2": {"Vzz_1e21_V_per_m2": -2.83, "asymmetry": 0.62, "isotope": "67Zn", "quadrupole_coupling_size_MHz": 8.35, "highest_NQR_line_MHz": 2.35}, "Zn3": {"Vzz_1e21_V_per_m2": -1.21, "asymmetry": 0.55, "isotope": "67Zn", "quadrupole_coupling_size_MHz": 3.58, "highest_NQR_line_MHz": 1.02}}}, "ground_state": {"method": "r²SCAN", "program": "dft", "energy_above_hull_meV_per_atom": 82, "magnetic_order": "antiferromagnetic"}, "notes_on_the_results": {"notes": ["By Löwdin's projections, Nb's d orbitals hold 4.90 electrons, and dxy + dx²−y² − (dxz + dyz)/2 − dz² is 0.00, with z along the axis of Vzz. These counts move charge from anions to cations, so they compare only between sites with like neighbours, and to about 0.03 electron. A positive imbalance makes Vzz more positive, but uneven p orbitals, which aren't counted, often outweigh it.", "At Ti1, Ti2, Zn1, Zn2 and Zn3, a coarser mesh of k-points may change the gradient by up to a quarter, or by 0.04 × 10²¹ V/m² where it is small.", "The remaining notes are on the crystal's structure and ground state.", "Started from a learned potential's guess instead, DFT relaxes the crystal into another form, with space group Pmmm and 15.43 Å³ per atom, which is 64 meV per atom lower, and which the energy above the hull doesn't count.", "DFT often gives a metal weak moments that the real one lacks, so this one's may not be real."]}, "run_times": {"this_property": ["r²SCAN single point with electric field gradients, 2 runs (16 atoms, spin-polarised): 58 s (352 k-points) and 1.8 min (792 k-points) on 16 vCPUs (Intel Xeon).", "r²SCAN single point (16 atoms, 352 k-points, spin-polarised): 75 s on 16 vCPUs (Intel Xeon).", "Together these used 63 vCPU-minutes."]}}